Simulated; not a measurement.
{"what": "The passage of one Cr atom through monolayer GaS with one S vacancy in the upper face.", "series": ["Metals through monolayer GaS with one S vacancy in the upper face (the metal changes)", "Cr through openings in monolayer GaS (the opening changes)", "Cr through sheets with one chalcogen vacancy in the upper face (the sheet changes)"], "method": "Plane-wave PAW DFT in our DFT code, with a smooth cutoff about 480 eV, Gaussian smearing of 0.01 eV, a dipole correction and a search for lower electronic states at each minimum and top. Structures, and every value that names no other method, are from r²SCAN+rVV10 on Γ alone, at its own lattice constant. The values of HSE06+rVV10, rev-vdW-DF2, RPBE are single points at those structures, and not their own minima or saddles. HSE06's rVV10 has our DFT code's own fitted damping. RPBE has no dispersion. Each value under energies includes the change that r²SCAN+rVV10 gave on a Γ-centred 3×3 k-mesh. The periodic cell is neutral, with one guest, and the sheet free-standing, with no substrate, metal film or field. Energies are static, with no zero-point or thermal terms, and with collinear spin and no spin–orbit coupling.", "search": "The learned potential PET-MAD-S 1.6 proposed the structures: it dropped the atom on up to ten spots of each face (or of one, where they're alike) and put it at 16 random places in the sheet, all within 2.7 Å of the defect's middle, and relaxed 7 ways through, of which 3 had their minima relaxed in DFT. The minima and tops given here were then relaxed in r²SCAN+rVV10, with every atom free and the cell fixed, the tops by a climbing elastic band. The atom was also dropped into the widest channel in r²SCAN+rVV10 itself. The path is the lowest over all those hops, which may be joined through copies by symmetry. Hops that looked far lower than the highest weren't climbed. No path was tried on which the atom stays behind in place of one of the sheet's, so a lower route may exist.", "lab_check": "The barriers are unchecked, as we found no measured one for a metal's passage through a known opening. Against related measurements, mostly on supported sheets or bulk crystals, r²SCAN+rVV10 missed two of our marks. Taking a top under the free atom's energy plus 0.3 eV as passable, it gave 4 of 5 reported outcomes (3 of them inferred with DFT's help), but not the only one that was blocked, Au at bilayer silica. For K on graphene it gave a binding 46% (0.46 eV) stronger, and a height just over 7% lower, than those on graphite, against marks of 25% and 7%. It met our marks on 6 bond lengths in graphene's holes (1.2% off on average; 4 are EXAFS fits of N-doped carbon powders) and on adatoms' sites and magnetism (5 of 6 right, but not Co's site).", "known_errors": "The search can miss a lower path or minimum. A second one, with other random starts and twice the effort, moved 5 of 58 random cases' barriers by over 0.1 eV: one down by 0.4 eV (53%), and four up by 8 to 14%. Another learned potential led DFT to a barrier over 0.1 eV lower in 2 of 27 (by 4 to 5%), and to such a deeper minimum in 1 of 28 (by 7% of its binding). Cells about twice as large moved 10 barriers by 0.05 eV on average (1.5% of their mean, but 45% of the smallest), and their binding energies by up to 7%, though the cases that depend most on the k-mesh weren't among them. In 4 cases VASP, on the same structures, differed by up to 0.02 eV in the barrier (at most 8%) and up to 0.13 eV in the binding energy (29% of that one).", "definitions": "A minimum counts if the guest has pulled none of the sheet's atoms from its place and lies within 3.5 Å of the defect's axis, or else only where no other was found. A landing is the lowest such one that an atom dropped from that side relaxed into, which can lie within the sheet, or at which the proposed paths stopped at over 2.8 Å from the middle on that side, if the way from there has the same top. A barrier is the path's top over that landing, so it leaves out the energy to get away again afterwards. The binding energy is the free atom's and the empty sheet's, less that of the deepest minimum that counts, which needn't lie on the path. A height is over the sheet's middle plane, as that lies about the atom. The solid metal is antiferromagnetic bcc Cr. An atom is out of its place if it has lost over half of its bonds or, except at a landing, if the guest has taken its site. Such exchanges weren't searched for, and can lie much deeper.", "empty_sheet": {"cell": "Ga32S31", "unstrained_lattice_constant_A": 3.577, "faces_are_alike": false, "widest_straight_channel_radius_to_the_nuclei_A": 1.96, "cell_moment_muB": {"r²SCAN+rVV10": 0.0, "HSE06+rVV10": 0.0, "rev-vdW-DF2": 0.0, "RPBE": 0.0}, "highest_filled_and_lowest_empty_level_from_the_upper_vacuum_eV": {"r²SCAN+rVV10": [-6.12, -4.05], "HSE06+rVV10": [-6.36, -3.89]}, "about": "This is the lowest form that was found from starts near the plain cut. One whose atoms have hopped to other sites could be lower.", "largest_move_as_the_opening_relaxed_A": 0.27}, "free_atom_moment_muB": {"r²SCAN+rVV10": 6.0, "HSE06+rVV10": 6.0, "rev-vdW-DF2": 6.0, "RPBE": 6.0}, "outcome": "A trap lies on the path, out of which the atom has to climb about 3.0 eV in r²SCAN+rVV10, more than the barrier from above. On the way from below the atom meets a trap, out of which it has to climb about 1.8 eV in r²SCAN+rVV10, more than the barrier from that side.", "energies": {"barrier_from_above_eV": {"r²SCAN+rVV10": 2.54, "HSE06+rVV10": 2.66, "rev-vdW-DF2": 1.96, "RPBE": 2.01}, "barrier_from_below_eV": {"r²SCAN+rVV10": 1.72, "HSE06+rVV10": 2.01, "rev-vdW-DF2": 1.2, "RPBE": 1.29}, "binding_energy_eV": {"r²SCAN+rVV10": 2.9, "HSE06+rVV10": 2.3, "rev-vdW-DF2": 3.36, "RPBE": 2.66}, "top_over_the_free_atom_eV": {"r²SCAN+rVV10": 0.36, "HSE06+rVV10": 0.67, "rev-vdW-DF2": -0.2, "RPBE": 0.41}, "top_over_the_deepest_minimum_eV": {"r²SCAN+rVV10": 3.26, "HSE06+rVV10": 2.97, "rev-vdW-DF2": 3.16, "RPBE": 3.07}, "deepest_minimum_over_the_solid_metal_eV": {"r²SCAN+rVV10": 0.85}, "top_over_the_solid_metal_eV": {"r²SCAN+rVV10": 4.11}, "deepest_minimum_over_an_adatom_on_the_perfect_sheet_eV": {"r²SCAN+rVV10": -2.07, "HSE06+rVV10": -1.62, "rev-vdW-DF2": -2.27, "RPBE": -2.15}, "top_over_an_adatom_on_the_perfect_sheet_eV": {"r²SCAN+rVV10": 1.19, "HSE06+rVV10": 1.36, "rev-vdW-DF2": 0.89, "RPBE": 0.92}}, "agreement": {"barrier_from_above": "The 4 functionals span 0.70 eV (28% of r²SCAN+rVV10's value), and agree on the sign.", "binding_energy": "The 4 functionals span 1.06 eV (37% of r²SCAN+rVV10's value), and agree on the sign.", "top_over_the_free_atom": "The 4 functionals span 0.87 eV (242% of r²SCAN+rVV10's value), and differ in sign."}, "landing_from_above": {"height_A": 2.73, "nearest_neighbours_A": {"Ga": [2.49, 2.49], "S": [2.57, 2.57]}, "guest_hirshfeld_moment_muB": 4.02, "guest_bader_charge_e": 0.71, "largest_move_of_a_sheet_atom_A": 0.38, "cell_moment_muB": {"r²SCAN+rVV10": 4.0, "HSE06+rVV10": 4.0, "rev-vdW-DF2": 4.0, "RPBE": 4.0}, "highest_filled_and_lowest_empty_level_from_the_upper_vacuum_eV": {"r²SCAN+rVV10": [-5.21, -4.02], "HSE06+rVV10": [-5.34, -3.78]}}, "landing_from_below": {"height_A": -3.74, "nearest_neighbours_A": {"S": [2.47, 2.48, 2.48]}, "guest_hirshfeld_moment_muB": 4.52, "guest_bader_charge_e": 0.86, "largest_move_of_a_sheet_atom_A": 0.4, "cell_moment_muB": {"r²SCAN+rVV10": 4.0, "HSE06+rVV10": 4.0, "rev-vdW-DF2": 4.0, "RPBE": 4.0}, "highest_filled_and_lowest_empty_level_from_the_upper_vacuum_eV": {"r²SCAN+rVV10": [-5.06, -4.43], "HSE06+rVV10": [-5.22, -4.32]}}, "deepest_minimum": {"height_A": 0.05, "nearest_neighbours_A": {"Ga": [2.37, 2.37, 2.37, 2.47, 2.47, 2.47], "S": [2.51]}, "guest_hirshfeld_moment_muB": 2.11, "guest_bader_charge_e": 0.45, "largest_move_of_a_sheet_atom_A": 0.21, "cell_moment_muB": {"r²SCAN+rVV10": 2.0, "HSE06+rVV10": 2.0, "rev-vdW-DF2": 2.0, "RPBE": 2.0}, "highest_filled_and_lowest_empty_level_from_the_upper_vacuum_eV": {"r²SCAN+rVV10": [-5.71, -4.23], "HSE06+rVV10": [-5.93, -3.93]}}, "top_of_the_path": {"height_A": -2.57, "nearest_neighbours_A": {"S": [2.23, 2.38], "Ga": [2.54, 2.57]}, "guest_hirshfeld_moment_muB": 3.57, "guest_bader_charge_e": 0.92, "sheet_bonds_opened": ["Ga–S from 2.36 to 2.93 Å", "Ga–S from 2.33 to 4.33 Å", "Ga–S from 2.33 to 3.31 Å", "Ga–S from 2.33 to 3.19 Å"], "largest_move_of_a_sheet_atom_A": 1.35, "cell_moment_muB": {"r²SCAN+rVV10": 4.0, "HSE06+rVV10": 4.0, "rev-vdW-DF2": 4.0, "RPBE": 4.0}, "highest_filled_and_lowest_empty_level_from_the_upper_vacuum_eV": {"r²SCAN+rVV10": [-5.26, -4.47], "HSE06+rVV10": [-5.52, -4.37]}, "energy_of_bending_the_sheet_alone_eV": 5.01}, "path": {"about": "From above to below, in r²SCAN+rVV10, without the finer mesh. Energies count from the landing from above, and the images' include the smearing's entropy.", "steps": [{"minimum_eV": 0.0, "height_A": 2.73, "nearest_neighbours_A": {"Ga": [2.49, 2.49], "S": [2.57, 2.57]}}, {"hop": "climbed", "top_eV": 1.11, "images_height_A": [2.73, 2.02, 1.31, 2.01, 2.24, 0.96, 0.28, 0.05], "images_eV": [0.0, 0.61, 1.04, 0.62, 0.23, 1.11, 0.24, -0.71], "images_cell_moment_muB": [4.0, 4.0, 4.0, 4.0, 4.0, 4.0, 4.0, 2.0], "its_dips_relaxed": [{"minimum_eV": 0.0, "height_A": 2.73, "nearest_neighbours_A": {"Ga": [2.49, 2.49], "S": [2.57, 2.57]}}]}, {"minimum_eV": -0.71, "height_A": 0.05, "nearest_neighbours_A": {"Ga": [2.37, 2.37, 2.37, 2.47, 2.47, 2.47], "S": [2.51]}}, {"hop": "climbed", "top_eV": 1.52, "images_height_A": [0.05, 0.07, 0.08, -0.15, -0.21, -0.69, -1.25, -1.3, -1.33], "images_eV": [-0.71, 0.9, 1.35, 1.52, 1.06, 0.94, 0.11, 0.25, -0.02], "images_cell_moment_muB": [2.0, 4.0, 2.0, 2.0, 2.0, 2.0, 2.0, 4.0, 4.0], "its_dips_relaxed": [{"minimum_eV": -0.1, "height_A": -1.26, "nearest_neighbours_A": {"S": [2.34, 2.34, 2.36], "Ga": [2.58, 2.71]}}]}, {"minimum_eV": -0.02, "height_A": -1.33, "nearest_neighbours_A": {"S": [2.3, 2.37, 2.38], "Ga": [2.68, 2.78]}}, {"hop": "climbed", "top_eV": 2.31, "images_height_A": [-1.33, -1.3, -1.39, -1.79, -2.57, -3.06, -3.23, -3.06, -3.06], "images_eV": [-0.02, 0.29, 0.78, 1.82, 2.31, 1.74, 1.23, 1.42, 1.49], "images_cell_moment_muB": [4.0, 4.0, 4.0, 4.0, 4.0, 4.0, 4.0, 4.0, 4.0], "its_dips_relaxed": [{"minimum_eV": 1.09, "height_A": -3.06, "nearest_neighbours_A": {"S": [2.27, 2.36], "Ga": [2.43]}}]}, {"minimum_eV": 1.49, "height_A": -3.06, "nearest_neighbours_A": {"S": [2.23, 2.51, 2.51], "Ga": [2.55, 2.55]}}, {"hop": "climbed", "top_eV": "at one of its ends", "images_height_A": [-3.06, -3.06, -2.98, -3.32, -3.74], "images_eV": [1.49, 1.12, 1.07, 1.22, 0.85], "images_cell_moment_muB": [4.0, 4.0, 4.0, 4.0, 4.0], "its_dips_relaxed": [{"minimum_eV": 1.03, "height_A": -2.98, "nearest_neighbours_A": {"S": [2.27, 2.33], "Ga": [2.44]}}]}, {"minimum_eV": 0.85, "height_A": -3.74, "nearest_neighbours_A": {"S": [2.47, 2.48, 2.48]}}], "crosses_this_far_from_the_axis_A": 0.0, "higher_paths_tops_eV": [2.35, 2.35]}, "structures": {"about": "Cartesian positions in Å, from r²SCAN+rVV10, of the guest and of 24 of the sheet's atoms about its way.", "cell": [[14.308, 0.0, 0.0], [-7.154, 12.391, 0.0], [0.0, 0.0, 19.0]], "empty": ["Ga -1.56 0.90 1.17", "Ga -1.74 1.00 -1.29", "S 0.00 0.00 -2.47", "S -1.74 2.99 2.26", "S -1.79 3.10 -2.29", "Ga 0.00 -1.80 1.17", "Ga 0.00 -2.01 -1.29", "S 1.72 -3.00 2.26", "S 1.79 -3.10 -2.29", "Ga 1.56 0.90 1.17", "Ga 1.74 1.00 -1.29", "S 3.46 0.01 2.26", "S 3.58 0.00 -2.29", "Ga 0.00 4.12 1.22", "Ga 0.00 4.14 -1.22", "S 1.74 2.99 2.26", "S 1.79 3.10 -2.29", "Ga 3.57 -2.06 1.22", "S -3.46 0.01 2.26", "S -3.58 0.00 -2.29", "Ga -3.57 -2.06 1.22", "Ga -3.59 -2.07 -1.22", "S -1.72 -3.00 2.26", "S -1.79 -3.10 -2.29"], "landing_from_above": ["Cr -0.93 -0.54 2.64", "Ga -1.59 1.26 1.05", "Ga -1.79 1.09 -1.37", "S -0.03 -0.02 -2.41", "S -1.82 3.19 2.29", "S -1.79 3.17 -2.39", "Ga 0.30 -2.01 1.05", "Ga 0.04 -2.10 -1.37", "S 1.85 -3.18 2.29", "S 1.85 -3.13 -2.39", "Ga 1.26 0.73 1.34", "Ga 1.67 0.96 -1.11", "S 3.43 -0.04 2.28", "S 3.52 0.00 -2.20", "Ga 0.00 4.17 1.24", "Ga -0.02 4.15 -1.21", "S 1.68 2.98 2.28", "S 1.76 3.05 -2.20", "Ga 3.62 -2.09 1.24", "S -3.40 0.05 2.25", "S -3.61 0.01 -2.34", "Ga -3.51 -2.03 1.18", "Ga -3.55 -2.05 -1.26", "S -1.66 -2.97 2.25", "S -1.80 -3.13 -2.34"], "landing_from_below": ["Cr -1.88 -1.09 -3.74", "Ga -1.49 1.11 1.26", "Ga -1.79 1.10 -1.20", "S -0.08 -0.05 -2.40", "S -1.80 3.17 2.32", "S -1.79 3.13 -2.35", "Ga 0.22 -1.84 1.25", "Ga 0.05 -2.10 -1.20", "S 1.84 -3.14 2.32", "S 1.81 -3.11 -2.35", "Ga 1.22 0.70 1.24", "Ga 1.73 1.00 -1.17", "S 3.43 -0.01 2.24", "S 3.54 -0.01 -2.26", "Ga 0.01 4.15 1.25", "Ga -0.02 4.14 -1.20", "S 1.71 2.97 2.24", "S 1.76 3.07 -2.26", "Ga 3.60 -2.07 1.25", "S -3.42 0.07 2.24", "S -3.59 -0.01 -2.30", "Ga -3.49 -2.02 1.26", "Ga -3.61 -2.08 -1.16", "S -1.65 -2.99 2.24", "S -1.81 -3.10 -2.29"], "deepest_minimum": ["Cr 0.00 0.00 -0.08", "Ga -1.63 0.94 1.36", "Ga -1.81 1.04 -1.41", "S 0.00 0.00 -2.59", "S -1.79 3.08 2.32", "S -1.81 3.15 -2.34", "Ga 0.00 -1.88 1.36", "Ga 0.00 -2.08 -1.41", "S 1.77 -3.09 2.32", "S 1.82 -3.14 -2.34", "Ga 1.63 0.94 1.36", "Ga 1.81 1.04 -1.41", "S 3.56 0.01 2.32", "S 3.63 -0.01 -2.34", "Ga 0.00 4.09 1.24", "Ga 0.00 4.11 -1.21", "S 1.79 3.08 2.32", "S 1.81 3.15 -2.34", "Ga 3.55 -2.05 1.24", "S -3.56 0.01 2.32", "S -3.63 -0.01 -2.34", "Ga -3.54 -2.05 1.23", "Ga -3.56 -2.06 -1.21", "S -1.77 -3.09 2.32", "S -1.82 -3.14 -2.34"], "top_of_the_path": ["Cr -1.26 0.33 -2.38", "Ga -1.15 0.19 1.67", "Ga -1.71 1.64 -0.21", "S 0.58 0.32 -3.65", "S -1.79 3.03 1.97", "S -1.80 3.09 -2.06", "Ga -0.09 -2.26 1.12", "Ga -0.24 -1.76 -1.37", "S 1.72 -3.04 2.34", "S 1.65 -2.99 -2.22", "Ga 1.78 1.05 0.78", "Ga 1.65 0.99 -1.83", "S 3.43 0.05 2.12", "S 3.71 0.00 -2.28", "Ga 0.02 4.21 1.18", "Ga 0.08 4.25 -1.25", "S 1.72 2.96 2.15", "S 1.83 3.25 -2.35", "Ga 3.52 -2.08 1.20", "S -3.45 -0.11 2.33", "S -3.59 -0.13 -2.28", "Ga -3.61 -2.17 1.26", "Ga -3.62 -2.15 -1.19", "S -1.84 -3.20 2.39", "S -1.88 -3.21 -2.27"]}, "run_times": ["relaxation with r²SCAN+rVV10 in our DFT code (4 atoms): 8 s on 8 vCPUs (AMD EPYC).", "starting structures, relaxed by the learned potential PET-MAD-S 1.6 (63 atoms): 28 s on 4 vCPUs (AMD EPYC).", "r²SCAN+rVV10 relaxations in our DFT code, with searches for lower electronic states, 36 runs (63 to 64 atoms): 27 to 934 s each on 16 vCPUs (AMD EPYC, Intel Xeon, Intel Xeon 6975P-C).", "a search for resting places and paths, by the learned potential PET-MAD-S 1.6 (64 atoms): 512 s on 8 vCPUs (Intel Xeon).", "r²SCAN+rVV10 climbing elastic band in our DFT code, with a search for lower electronic states at its top, 8 runs (64 atoms): 339 to 3,453 s each on 16 vCPUs (AMD EPYC, Intel Xeon).", "single points in our DFT code, with searches for lower electronic states, by r²SCAN+rVV10, rev-vdW-DF2, RPBE, 6 runs (1 to 64 atoms): 35 to 860 s each on 16 vCPUs (AMD EPYC, Intel Xeon).", "HSE06+rVV10 single point in our DFT code, started from r²SCAN+rVV10's, with searches for lower electronic states, 4 runs (64 atoms): 23 to 30 s each on one H100.", "single points in our DFT code, with searches for lower electronic states, by r²SCAN+rVV10 (63 atoms): 91 s on 16 vCPUs (AMD EPYC 9755).", "HSE06+rVV10 single point in our DFT code, started from r²SCAN+rVV10's, with searches for lower electronic states, 2 runs (1 to 63 atoms): 17 to 20 s each on one H200.", "r²SCAN+rVV10 relaxation of the solid metal in our DFT code (2 atoms): 10 s on 8 vCPUs (AMD EPYC)."]}